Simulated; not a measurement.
{"formula": "Rb2PtSe2", "space_group": "Immm", "property": "electronic permittivity and Born charges", "method": {"name": "HSE06 perturbation theory, with the ions held, on the structure from r²SCAN+rVV10", "program": "dft", "known_error": "In our tests of HSE06 on 19 crystals without moments, the electronic permittivity was typically 2% from the measured one, and at worst 35% too low."}, "notes": ["The indices and the reflectance, at normal incidence, hold well below the gap and above the vibrations, and the polarisability is by Clausius and Mossotti's relation. A single permittivity is a mean over directions, and the single index and the reflectance follow from the mean electronic permittivity. The principal indices are listed lowest first, and the birefringence is their spread.", "Tensors have x along a and y in the plane of a and b, and a Born tensor is that of the atom at its site's listed position, with a row for each direction of the field.", "The structure's stability wasn't tested in HSE06.", "The values leave out spin–orbit coupling.", "The remaining notes are on the crystal's structure and ground state.", "The gap in r²SCAN+rVV10 is typically 20 to 30% too narrow, by our tests."], "caution": "Some of these results are doubtful; see the notes after them.", "structure": {"cell": {"a": 3.78, "b": 7.55, "c": 10.059}, "sites": [["Rb", "4i", 0, 0, 0.3031], ["Pt", "2b", 0, 0.5, 0.5], ["Se", "4g", 0, 0.215, 0]], "relaxed_in": "r²SCAN+rVV10", "starting_structure": "a calculated one from the Materials Project"}, "values": {"electronic_permittivity": 5.23, "refractive_index": 2.29, "principal_refractive_indices": [1.888, 2.173, 2.721], "birefringence": 0.833, "reflectance_below_the_gap": 0.153, "electronic_polarisability_Å3_per_formula_unit": 20.0, "electronic_permittivity_tensor": [[7.4, 0, 0], [0, 4.72, 0], [0, 0, 3.57]], "born_charges_e": [{"site": "Rb", "mean": 1.24, "tensor": [[1.05, 0, 0], [0, 1.25, 0], [0, 0, 1.43]]}, {"site": "Pt", "mean": 0.41, "tensor": [[2.3, 0, 0], [0, 0.07, 0], [0, 0, -1.14]]}, {"site": "Se", "mean": -1.45, "tensor": [[-2.2, 0, 0], [0, -1.28, 0], [0, 0, -0.87]]}]}, "ground_state": {"method": "r²SCAN+rVV10", "program": "dft", "energy_above_hull_meV_per_atom": 0, "magnetic_order": "none"}, "notes_on_the_results": {"notes": ["Those differ slightly, which adds to the error of any difference between the runs, and can by itself fail a check.", "The field's k-mesh was a little too coarse. So HSE06's response is corrected by two thirds of the change that r²SCAN shows from that mesh to a converged one, since HSE06's electronic permittivity changed by about that share in our tests. Uncorrected, the mean electronic permittivity is 5.15.", "Where the gap without exact exchange is narrow or closed, as it is here, HSE06's electronic permittivity can be far off.", "The remaining notes are on the crystal's structure and ground state.", "Learned potentials relaxed some other structures of this formula and put them higher, and DFT didn't calculate them, so one may still be lower."]}, "run_times": {"this_property": ["HSE06 single point (5 atoms, 45 k-points): 9 s on 16 vCPUs (AMD EPYC).", "HSE06 DFPT permittivity and Born charges with their ground state (5 atoms, 45 k-points): 6.2 min on 16 vCPUs (AMD EPYC).", "r²SCAN DFPT permittivity and Born charges with their ground state (5 atoms, 45 k-points): 69 s on 4 vCPUs (AMD EPYC).", "r²SCAN DFPT permittivity and Born charges with their ground state (5 atoms, 135 k-points, further k-points of its own for the field's response): 16 s on 16 vCPUs (AMD EPYC).", "Together these used 1.8 vCPU-hours."]}}